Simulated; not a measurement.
{"formula": "Ag6InBi", "space_group": "P-6m2", "property": "relaxed structure and formation energy", "method": {"name": "r²SCAN", "program": "our DFT code", "known_error": "On alloys and other crystals with few anions or none in our tests, it missed measured formation enthalpies by 0.05 eV per atom and volumes by 1.5% on average. Its competing phases and elements may have used any of our builds. Put on one zero, their energies agreed within 0.13 meV per atom in nine of ten, but about one magnetic run in fifty ended in another state."}, "notes": ["A learned potential took the relaxation's first steps, and DFT finished it. No distortion of lower symmetry was looked for, except any that an order of spins or orbitals brings, so the crystal may be unstable against one.", "The values with spin–orbit coupling rest on a further run, with no atom moved. All the others leave it out. In our tests on six compounds, our DFT code and VASP differed by 0.01 eV per atom on average in the coupling's effect on the formation energy.", "The hull is built from a list of measured and predicted phases of these elements, in the same method. Most of those were relaxed by a learned potential and then loosely by DFT, which in a few left the potential's cell as it was.", "In our tests the cohesive energies of 22 transition metals missed by 0.4 eV per atom on average, and a compound carries its elements' errors in proportion.", "Without spin–orbit coupling, which lowers free atoms of Tl, Pb, Bi and Po, the cohesive energy is too high.", "The states at the Fermi level are averaged over about 0.1 eV.", "A label such as Ag1 counts that element's sites, in the structure's order.", "The formation energy is relative to fcc Ag, tetragonal In and rhombohedral Bi.", "Our list of phases has no other structure of this formula, so none was compared."], "values": {"formation_energy_eV_per_atom": 0.027, "energy_above_hull_meV_per_atom": 58, "cohesive_energy_eV_per_atom": 2.71, "band_gap_eV": 0.0, "states_at_fermi_level_per_eV_per_atom": 0.27, "unenhanced_sommerfeld_coefficient_mJ_per_K2_per_mol_of_atoms": 0.64, "density_g_per_cm3": 10.33, "volume_Å3_per_atom": 19.51, "magnetic_order": "none", "formation_energy_with_spin_orbit_eV_per_atom": 0.04, "band_gap_with_spin_orbit_eV": 0.0, "states_at_fermi_level_with_spin_orbit_per_eV_per_atom": 0.28, "dimensions_of_bonding": 3, "is_polar": false, "nearest_neighbours_Å": {"Ag–Ag": 2.88, "Ag–In": 2.99, "Ag–Bi": 3.05}, "neighbours": {"Ag1": "8 Ag (2 at 2.88, 4 at 2.95 and 2 at 3.23 Å), 2 Bi at 3.05 Å and 2 In at 3.06 Å [anticuboctahedron]", "Ag2": "8 Ag (4 at 2.95, 2 at 3.04 and 2 at 3.08 Å), 2 In at 2.99 Å and 2 Bi at 3.06 Å [anticuboctahedron]", "In": "12 Ag (6 at 2.99 and 6 at 3.06 Å) [anticuboctahedron]", "Bi": "12 Ag (6 at 3.05 and 6 at 3.06 Å) [anticuboctahedron]"}, "lowest_mixture_of_other_formulas": [{"formula": "Ag7In", "space_group": "Fm-3m", "share_of_atoms": 0.5, "formation_energy_eV_per_atom": -0.032, "structure_is_from": "Alexandria"}, {"formula": "Ag5In", "space_group": "C2/m", "share_of_atoms": 0.375, "formation_energy_eV_per_atom": -0.04, "structure_is_from": "Alexandria"}, {"formula": "Bi", "share_of_atoms": 0.125}], "energy_above_that_mixture_meV_per_atom": 58}, "structure": {"cell": {"a": 6.12, "c": 4.812}, "sites": [["Ag", "3j", 0.5095, 0.4905, 0], ["Ag", "3k", 0.8322, 0.1678, 0.5], ["In", "1a", 0, 0, 0], ["Bi", "1d", "1/3", "2/3", 0.5]], "relaxed_in": "r²SCAN", "before_relaxation": {"source": "a calculated one from the Alexandria database", "space_group": "P-6m2", "cell": {"a": 6.162, "c": 4.889}, "sites": [["Ag", "3j", 0.5085, 0.4915, 0], ["Ag", "3k", 0.8319, 0.1681, 0.5], ["In", "1a", 0, 0, 0], ["Bi", "1d", "1/3", "2/3", 0.5]]}}, "notes_on_the_results": {"notes": ["No lower state came from starting with parallel spins.", "Its electrons could fill whole bands, but these overlap the next by at least 1.96 eV."]}, "run_times": {"relaxation_and_ground_state": ["The learned potential PET-MAD, first guess at the structure, which DFT may not use (8 atoms): 9 s on 4 vCPUs (Intel Xeon).", "Our DFT code, r²SCAN single point, 5 runs (8 atoms): from 6 s (80 k-points, spin-polarised) to 11 s (288 k-points, spin-polarised, light settings) on 4 vCPUs (AMD EPYC), summing to 41 s.", "Our DFT code, r²SCAN relaxation (8 atoms, 288 k-points, 5 steps): 14 s on 4 vCPUs (AMD EPYC).", "Our DFT code, r²SCAN relaxation (8 atoms, 640 k-points, 5 steps): 14 s on 16 vCPUs (Intel Xeon).", "Our DFT code, r²SCAN single point with band energies (8 atoms, 392 k-points, bands at 148 k-points): 19 s on 4 vCPUs (AMD EPYC).", "Our DFT code, r²SCAN single point with density of states (8 atoms, 150 k-points, 1,200-point k-mesh for the density of states): 16 s on 4 vCPUs (AMD EPYC).", "Our DFT code, r²SCAN+SOC single point with density of states (8 atoms, 150 k-points, 1,200-point k-mesh for the density of states): 24 s on 16 vCPUs (Intel Xeon).", "Together these used 17 vCPU-minutes."]}}